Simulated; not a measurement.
{"formula": "Ag2Cu2TiS4", "space_group": "I-42m", "property": "dielectric response", "method": {"name": "r²SCAN perturbation theory, at 0 K", "program": "dft", "known_error": "In our tests against measurements, in r²SCAN, electronic permittivities over 5, in transition metals' compounds, were typically 16% too high (12 crystals), and static ones under 20 in those compounds were 13% off (10, mostly measured at room temperature)."}, "notes": ["Our six compounds of Cu had electronic permittivities 15 to 38% too high.", "The indices and the reflectance, at normal incidence, hold well below the gap and above the vibrations, and the polarisability is by Clausius and Mossotti's relation. A single permittivity is a mean over directions, and the single index and the reflectance follow from the mean electronic permittivity. The principal indices are listed lowest first, and the birefringence is their spread.", "Tensors have x along a and y in the plane of a and b, and a Born tensor is that of the atom at its site's listed position, with a row for each direction of the field.", "The listed frequencies are harmonic, at Γ and transverse, with each degenerate set given once. Stability away from Γ wasn't calculated.", "The static permittivity is for a cell that keeps its shape, so it leaves out any part from a piezoelectric strain.", "The remaining notes are on the crystal's structure and ground state.", "r²SCAN puts Cu's and Ag's filled d levels too high, so such a compound's gap is typically 0.6 to 1.1 eV too narrow, and can close."], "caution": "Some of these results are doubtful; see the notes after them.", "values": {"static_permittivity": 8.8, "electronic_permittivity": 7.33, "ionic_permittivity": 1.47, "refractive_index": 2.71, "principal_refractive_indices": [2.659, 2.731, 2.731], "birefringence": 0.072, "reflectance_below_the_gap": 0.212, "electronic_polarisability_Å3_per_formula_unit": 28.9, "static_permittivity_tensor": [[9.19, 0, 0], [0, 9.19, 0], [0, 0, 8.03]], "electronic_permittivity_tensor": [[7.46, 0, 0], [0, 7.46, 0], [0, 0, 7.07]], "born_charges_e": [{"site": "Ag", "mean": 0.97, "tensor": [[0.99, -0.17, 0], [-0.17, 0.99, 0], [0, 0, 0.95]]}, {"site": "Cu", "mean": 0.36, "tensor": [[0.63, 0, 0], [0, 0.01, 0], [0, 0, 0.44]]}, {"site": "Ti", "mean": 2.41, "tensor": [[2.62, 0, 0], [0, 2.62, 0], [0, 0, 2.0]]}, {"site": "S", "mean": -1.27, "tensor": [[-1.31, -0.74, -0.71], [-0.74, -1.31, -0.71], [-0.55, -0.55, -1.19]]}], "infrared_active_frequencies_cm-1": [47, 69, 118, 124, 179, 193, 225, 241, 260, 420, 426], "permittivity_that_each_adds": [0.03, 0.44, 0.06, 0.05, 0.07, 0.14, 0.0, 0.03, 0.02, 0.16, 0.47], "other_optical_frequencies_cm-1": [83, 91, 245, 263, 272, 397], "highest_polar_longitudinal_frequency_cm-1": 445}, "structure": {"cell": {"a": 5.528, "c": 11.691}, "sites": [["Ag", "4e", 0, 0, 0.2545], ["Cu", "4c", 0, 0.5, 0], ["Ti", "2a", 0, 0, 0], ["S", "8i", 0.2453, 0.2453, 0.107]], "relaxed_in": "r²SCAN", "starting_structure": "a calculated one, made by putting other elements into a structure from the Materials Project or the Crystallography Open Database and relaxing it with the learned potential PET-OMat"}, "ground_state": {"method": "r²SCAN", "program": "dft", "energy_above_hull_meV_per_atom": 0, "magnetic_order": "none"}, "notes_on_the_results": {"notes": ["The k-mesh may be coarse for the vibrations. It wasn't refined further, since a small error in their forces would change the static permittivity by under 4%.", "Of the 1.47 that the ions add to the mean permittivity, 0.47 comes from the vibration at 426 cm⁻¹ (kinetic energy 51% S and 47% Ti), 0.44 from that at 69 cm⁻¹ (66% Ag and 22% Cu) and 0.16 from that at 420 cm⁻¹ (60% S and 39% Ti). The polar vibrations' mean frequency, weighted by what each adds and taken over inverse squares, is 114 cm⁻¹. That leaves out those under 69 cm⁻¹, which together add only 0.03.", "The lowest optical vibration's kinetic energy is 78% Ag and 13% Cu, and the highest one's 51% S and 47% Ti."]}, "run_times": {"this_property": ["r²SCAN DFPT Γ-point phonons, permittivity and Born charges with their ground state (9 atoms, 75 k-points, further k-points of its own for the field's response): 24 s on 16 vCPUs (AMD EPYC)."]}}